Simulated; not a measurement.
{"formula": "C18H16FeNO3Re", "space_group": "P-1", "property": "Bader charges", "method": {"name": "r²SCAN+rVV10, with Bader's analysis of an all-electron density by linearised augmented plane waves (LAPW), on the structure that was relaxed by PAW", "program": "dft", "known_error": "We give no figure for the error by LAPW, which is used since the crystal has a C–C bond under 1.3 Å. How the electrons of a short C–C bond, triple or double, are divided between its two carbons is sensitive to the method and the basis, so those carbons' own charges are less sure than an element's mean."}, "notes": ["Sites are numbered by element in the order of the structure's list, and are given only where an element's atoms differ by 0.05 e or more.", "A Bader charge is not an oxidation state: in a salt it's usually smaller, and in an alloy it also counts how the atoms share the space.", "Our own script averages the atoms' charges, and gives any maximum of the density on a bond between two like atoms of a non-metal or metalloid to those atoms.", "The values leave out spin–orbit coupling."], "caution": "The crystal's structure or ground state is in some doubt; see the notes after the results.", "structure": {"cell": {"a": 5.85, "b": 11.445, "c": 13.473, "alpha": 69.09, "beta": 75.63, "gamma": 74.98}, "sites": [["N", "2i", 0.1011, 0.1405, 0.366], ["H", "2i", 0.0014, 0.4616, 0.7628], ["H", "2i", 0.1057, 0.8641, 0.0065], ["H", "2i", 0.1191, 0.4117, 0.0867], ["H", "2i", 0.2384, 0.6299, 0.9831], ["H", "2i", 0.1943, 0.7329, 0.6911], ["H", "2i", 0.2696, 0.8325, 0.3801], ["H", "2i", 0.2332, 0.5369, 0.3992], ["H", "2i", 0.2628, 0.4266, 0.5297], ["H", "2i", 0.314, 0.541, 0.8304], ["H", "2i", 0.3286, 0.0317, 0.0525], ["H", "2i", 0.3321, 0.8877, 0.7419], ["H", "2i", 0.2997, 0.6468, 0.1361], ["H", "2i", 0.381, 1, 0.4244], ["H", "2i", 0.3695, 0.8431, 0.1832], ["H", "2i", 0.4679, 0.2036, 0.1088], ["H", "2i", 0.5149, 0.4338, 0.4233], ["Re", "2i", 0.223, 0.3038, 0.4038], ["Fe", "2i", 0.2405, 0.2886, 0.9284], ["C", "2i", -0.0047, 0.1793, 0.0233], ["C", "2i", 0.0735, 0.6963, 0.9655], ["C", "2i", 0.0393, 0.0411, 0.6878], ["C", "2i", 0.0955, 0.8299, 0.6782], ["C", "2i", 0.1117, 0.13, 0.7181], ["C", "2i", 0.1151, 0.3259, 0.0714], ["C", "2i", 0.1642, 0.928, 0.3607], ["C", "2i", 0.1719, 0.9163, 0.706], ["C", "2i", 0.1752, 0.4087, 0.7817], ["C", "2i", 0.182, 0.2025, 0.7459], ["C", "2i", 0.2268, 0.0213, 0.3858], ["C", "2i", 0.2263, 0.1245, 0.0536], ["C", "2i", 0.2801, 0.282, 0.7761], ["C", "2i", 0.2999, 0.2151, 0.0835], ["C", "2i", 0.3199, 0.4417, 0.443], ["C", "2i", 0.34, 0.4504, 0.8175], ["C", "2i", 0.4548, 0.6489, 0.1647], ["C", "2i", 0.491, 0.7533, 0.1886], ["O", "2i", 0.081, 0.6596, 0.5545], ["O", "2i", 0.3283, 0.3505, 0.2673], ["O", "2i", 0.3899, 0.1734, 0.4823]], "relaxed_in": "r²SCAN+rVV10", "starting_structure": "a measured one from the Crystallography Open Database"}, "values": {"mean_charges_e": {"N": -1.33, "H": 0.06, "Re": 2.72, "Fe": 0.84, "C": -0.03, "O": -0.87}, "charges_of_unlike_sites_e": {"H1": 0.07, "H2": 0.05, "H3": 0.06, "H4": 0.05, "H5": 0.06, "H6": 0.08, "H7": 0.04, "H8": 0.04, "H9": 0.07, "H10": 0.04, "H11": 0.05, "H12": 0.06, "H13": 0.11, "H14": 0.06, "H15": 0.05, "H16": 0.07, "C1": -0.13, "C2": -0.14, "C3": 0.09, "C4": 0.57, "C5": -0.09, "C6": -0.12, "C7": 0.0, "C8": 0.02, "C9": -0.12, "C10": -0.23, "C11": 0.54, "C12": -0.13, "C13": -0.03, "C14": -0.12, "C15": -0.38, "C16": -0.11, "C17": -0.12, "C18": -0.12}, "mean_basin_volumes_Å3": {"N": 12.8, "H": 6.6, "Re": 11.5, "Fe": 10.3, "C": 11.0, "O": 17.7}}, "ground_state": {"method": "r²SCAN+rVV10", "program": "dft", "energy_above_hull_meV_per_atom": 268, "magnetic_order": "none"}, "notes_on_the_results": {"notes": ["The basins leave out 2% of the cell, where the density is under 0.001 electrons per bohr³.", "The remaining notes are on the crystal's structure and ground state.", "Its volume ends 5% smaller than in the measured structure from which it began. The calculation leaves out thermal and zero-point expansion.", "In our tests on crystals of molecules, so narrow a gap in r²SCAN+rVV10 was typically 40 to 50% narrower than HSE06's."]}, "run_times": {"this_property": ["r²SCAN+rVV10 all-electron LAPW single point with Bader charges (80 atoms, 64 k-points): 24 min on 16 vCPUs (Intel Xeon)."]}}